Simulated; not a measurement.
{"formula": "K2SrNpS4", "space_group": "P2/m", "property": "relaxed structure and formation energy", "method": {"name": "r²SCAN+rVV10", "program": "dft", "known_error": "On compounds of Pa to Cm in our tests, with or without rVV10, it missed over 50 measured formation enthalpies by 0.07 to 0.08 eV per atom and 147 volumes by 2.2% on average."}, "notes": ["A learned potential took the relaxation's first steps, and DFT finished it. No distortion of lower symmetry was looked for, except any that an order of spins or orbitals brings, so the crystal may be unstable against one.", "The values with spin–orbit coupling rest on a further run, with no atom moved and the spins started along c. All the others leave it out. With Pa to Cm we haven't tested the coupling's effect on the formation energy against measurement, and it can differ much between functionals and between programs.", "The hull is built from a list of measured and predicted phases of these elements, in the same method. Most of those were relaxed by a learned potential and then loosely by DFT, which in a few left the potential's cell as it was.", "In our tests the cohesive energies of Th to Cm missed by up to 1 eV per atom.", "A label such as K1 counts that element's sites, in the structure's order.", "The formation energy is relative to bcc K, fcc Sr (ferromagnetic in r²SCAN+rVV10, unlike the real metal; the moments lower that metal by about 8 meV per Sr atom), α-Np and orthorhombic S₈.", "Our list of phases has no other structure of this formula, so none was compared.", "A partly filled 5f shell has several states in r²SCAN, and a calculation can end in one that is up to 0.1 eV per atom above the lowest, with another gap and another ranking of the magnetic orders.", "The moments on neptunium are the spins alone, without the orbital moment, which opposes the spin and is usually as large or larger. The real moments on neptunium, and their order, may be quite different, or they may vanish.", "Neptunium has no stable isotope, so this crystal is radioactive.", "r²SCAN+rVV10 can choose the wrong magnetic order, or give one to a crystal that really has none."], "caution": "Some of these results are doubtful; see the notes after them.", "structure": {"cell": {"a": 7.315, "b": 4.164, "c": 7.588, "beta": 108.09}, "sites": [["K", "1a", 0, 0, 0], ["K", "1e", 0.5, 0.5, 0], ["Sr", "1f", 0, 0.5, 0.5], ["Np", "1g", 0.5, 0, 0.5], ["S", "2m", 0.2645, 0, 0.7083], ["S", "2n", 0.2837, 0.5, 0.2955]], "relaxed_in": "r²SCAN+rVV10", "before_relaxation": {"source": "a calculated one from the Alexandria database", "space_group": "P2/m", "cell": {"a": 7.33, "b": 4.191, "c": 7.721, "beta": 108.1}, "sites": [["K", "1a", 0, 0, 0], ["K", "1e", 0.5, 0.5, 0], ["Sr", "1f", 0, 0.5, 0.5], ["Np", "1g", 0.5, 0, 0.5], ["S", "2m", 0.2659, 0, 0.7059], ["S", "2n", 0.2884, 0.5, 0.2998]]}}, "values": {"formation_energy_eV_per_atom": -1.923, "energy_above_hull_meV_per_atom": 26, "cohesive_energy_eV_per_atom": 4.55, "band_gap_eV": 0.94, "gap_is_direct": false, "least_direct_gap_eV": 1.05, "density_g_per_cm3": 4.01, "volume_Å3_per_atom": 27.46, "magnetic_order": "ferromagnetic", "kind_of_order_is_decided_in_this_method": false, "net_moment_μB_per_formula_unit": 3.0, "formation_energy_with_spin_orbit_eV_per_atom": -1.935, "band_gap_with_spin_orbit_eV": 0.99, "dimensions_of_bonding": 3, "is_polar": false, "nearest_neighbours_Å": {"Np–S": 2.68, "Sr–S": 2.95, "K–S": 3.12}, "neighbours": {"K1": "6 S (4 at 3.28 and 2 at 3.36 Å) [KS₆ octahedron, angles 79 to 101°]", "K2": "6 S (2 at 3.12 and 4 at 3.14 Å) [KS₆ octahedron, angles 77 to 103°]", "Sr": "6 S at 2.95 Å [SrS₆ octahedron, angles 80 to 100°]", "Np": "6 S (2 at 2.68 and 4 at 2.78 Å) [NpS₆ octahedron, angles 83 to 97°]", "S1": "1 Np at 2.68 Å, 2 Sr at 2.95 Å and 3 K (2 at 3.14 and 1 at 3.36 Å)", "S2": "2 Np at 2.78 Å, 1 Sr at 2.95 Å and 3 K (1 at 3.12 and 2 at 3.28 Å)"}, "lowest_mixture_of_other_formulas": [{"formula": "K2NpS3", "space_group": "C2/m", "share_of_atoms": 0.75, "formation_energy_eV_per_atom": -1.769, "structure_is_from": "Alexandria"}, {"formula": "SrS", "space_group": "Fm-3m", "share_of_atoms": 0.25, "formation_energy_eV_per_atom": -2.489, "structure_is_from": "the Materials Project"}], "energy_above_that_mixture_meV_per_atom": 26}, "notes_on_the_results": {"notes": ["Another state ties with parallel spins, which are shown by convention.", "Through its 6 S, Sr shares edges with 2 Sr and 4 Np. Through its 6 S, Np shares edges with 4 Sr and 2 Np. That count leaves out K.", "The magnetic order is undecided, since the lowest states are too close to rank with confidence.", "The band gap is indirect, from Γ to the zone-boundary point k = (0, 0.5, 0.5). Both edges of the gap belong to the majority spin. The least direct gap within one spin lies at the zone-boundary point k = (0.5, 0.5, 0). r²SCAN puts the filled 5f levels of neptunium too high and the empty ones too low, so the real gap may be much wider than r²SCAN's. Here k is in the reciprocal axes of the conventional cell."]}, "run_times": {"relaxation_and_ground_state": ["The learned potential PET-OMat, first guess at the structure, which DFT may not use (8 atoms): 13 s on 4 vCPUs (Intel Xeon).", "r²SCAN+rVV10 single point, 8 runs (8 atoms): from 15 s (96 k-points, light settings) to 52 s (96 k-points, spin-polarised, light settings) on 4 vCPUs (AMD EPYC), summing to 4.8 min.", "r²SCAN+rVV10 single point, 15 runs (spin-polarised): from 14 s (16 atoms, 48 k-points, light settings) to 1.7 min (32 atoms, 24 k-points, light settings) on 16 vCPUs, summing to 9.4 min.", "r²SCAN+rVV10 relaxation (8 atoms, 96 k-points, spin-polarised, 6 steps): 51 s on 16 vCPUs (AMD EPYC).", "r²SCAN+rVV10 single point with band energies, 2 runs (8 atoms, 200 k-points, spin-polarised): 23 s (bands at 32 k-points) and 60 s (bands at 182 k-points) on 16 vCPUs.", "r²SCAN+rVV10 single point with band energies (8 atoms, 54 k-points, bands at 15 k-points, spin-polarised): 35 s on 4 vCPUs (AMD EPYC).", "r²SCAN+rVV10+SOC single point with band energies (8 atoms, 54 k-points, bands at 15 k-points): 33 s on 16 vCPUs (AMD EPYC).", "Together these used 3.6 vCPU-hours."]}}